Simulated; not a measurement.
{"property": "formation energy of a vacancy, by several methods", "host": "HfZrO4", "host_structure": "ordered ferroelectric", "defect": "neutral vacancy of O, on that one of its 4 unlike sites whose bonds in r²SCAN's perfect crystal are about Zr 2.03, Hf 2.13, Zr 2.16 Å", "charge": 0, "unpaired_electrons": 0, "definition": "The energy to take one atom of O out of the crystal and into half a free O₂ molecule in its triplet, which each method calculates in a box of 11 Å at Γ, with no empirical correction. The vacancy was relaxed from one slightly shaken start, and no other form or spin was sought. The neutral state needn't be the stable one.", "in_every_method": "The structures are r²SCAN's, in fixed supercells on the host's r²SCAN lattice, and the other methods' values are at those. A method shares the doubts of those that it builds on. There is no zero-point, thermal or spin–orbit term, and the two functionals have no added dispersion term. The values are for supercells with no spin polarisation, and a state with opposite moments on two parts of the defect can be lower.", "check_against_measurements": "The measured energies are few and unsure, and were converted to these references. Those of O vacancies are in MgO, SrO, BaO, Cu₂O and ThO₂, where ThO₂'s is of an ionised vacancy, and the methods agree far better with each other than with MgO's, BaO's and ThO₂'s. Those of F centres are in CsCl, CsBr and CsI.", "methods": [{"method": "r²SCAN", "program": "dft", "how": "Plane-wave PAW DFT at 520 eV, in 240 sites. The structures were relaxed with Γ alone, and the value is from single points with one mean-value k-point.", "known_error": "It missed 5 measured O vacancies by 0.98 eV on average (at worst 1.89 too low), and 3 F centres by 0.27.", "formation_energy_eV": 6.69}, {"method": "HSE06", "program": "dft", "how": "r²SCAN's value, plus the change from r²SCAN to HSE06 in self-consistent single points, in 96 sites at 520 eV with 2×2×2 k-points.", "known_error": "It missed 5 measured O vacancies by 1.25 eV on average (at worst 2.31 too low), and 3 F centres by 0.53.", "formation_energy_eV": 6.46}, {"method": "RPA+ on r²SCAN's orbitals", "program": "dft", "how": "r²SCAN's value, plus the change from r²SCAN to exact exchange with random-phase correlation and a local short-range correction, evaluated once on r²SCAN's orbitals. That is for the whole cell of 96 sites at 500 eV, without the cores' correlation, at the one k-point (½, ½, 0).", "known_error": "It missed 5 measured O vacancies by 0.90 eV on average (at worst 1.82 too low), and 3 F centres by 0.13.", "formation_energy_eV": 6.71, "each_run_with_its_scf": ["39.3 minutes on 32 vCPUs, with 33 GiB", "42.1 minutes on 32 vCPUs, with 30 GiB", "0.5 minutes on 32 vCPUs, with 3 GiB"]}, {"method": "RPA+ on HSE06's orbitals", "program": "dft", "how": "HSE06's value, plus the change from HSE06 to exact exchange with random-phase correlation and a local short-range correction, evaluated once on HSE06's orbitals. That is for the whole cell of 96 sites at 500 eV, without the cores' correlation, at the one k-point (½, ½, 0).", "known_error": "It missed 5 measured O vacancies by 0.86 eV on average (at worst 1.76 too low), and 3 F centres by 0.12.", "formation_energy_eV": 6.79, "each_run_with_its_scf": ["58.2 minutes on 60 vCPUs, with 48 GiB", "60.7 minutes on 60 vCPUs, with 45 GiB", "1.1 minutes on 32 vCPUs, with 3 GiB"]}, {"method": "CCSD(T) embedded in RPA+", "program": "dft", "how": "The value in RPA+ on HSE06's orbitals, plus the change when coupled cluster with singles, doubles and perturbative triples replaces it for 54 electrons on and around 2 O, 2 Zr and 1 Hf in the perfect crystal, and for the same region with its defect, in the same cell and at the same k-point. It keeps about 8 to 11 virtual natural orbitals for each occupied one, with an MP2 correction for more. The rest of the crystal stays in RPA+. The molecule is wholly in CCSD(T).", "known_error": "It missed 5 measured O vacancies by 0.84 eV on average (at worst 1.71 too low), and 3 F centres by 0.05. More virtual orbitals raised MgO's by 0.03 eV, but a Schottky pair's in NaCl by 0.27. No larger region was tried, and it could move a value by tenths of an eV.", "formation_energy_eV": 7.0, "each_run_with_its_scf_and_rpa": ["109.5 minutes on 60 vCPUs, with 48 GiB", "136.6 minutes on 60 vCPUs, with 45 GiB", "1.1 minutes on 32 vCPUs, with 3 GiB", "3.3 minutes on 32 vCPUs, with 8 GiB"]}], "warnings_in_those_runs": {"correlation_precision": "With these settings, the correlated method runs partly below double precision."}, "structures": {"about": "r²SCAN's places in the smaller cell, in Å, of the atoms near the change, in the perfect crystal and then with each defect. A star marks CCSD(T)'s region.", "unit_cell_ang": [[0.0, -5.051, 0.0], [-5.079, 0.0, 0.0], [0.016, 0.0, -5.266]], "supercell_ang": [[0.032, 0.0, -10.531], [0.016, -10.103, -5.266], [-10.141, 0.0, -5.266]], "atoms": ["O* 0.00 0.00 0.00 → absent", "Zr* 0.72 -1.70 -0.84 → 0.71 -1.69 -0.82", "Hf* -1.82 0.99 -0.51 → -1.83 0.99 -0.52", "Zr* 0.72 0.98 1.79 → 0.73 0.97 1.79", "O* -0.56 2.36 0.74 → -0.56 2.28 0.74", "O 0.01 -0.72 -2.63 → -0.01 -0.69 -2.58", "O -0.01 -0.72 2.63 → 0.00 -0.72 2.60", "O -0.55 1.97 -1.89 → -0.55 1.97 -1.89", "O -2.53 -0.03 1.23 → -2.53 -0.01 1.22", "O -0.56 -2.70 0.74 → -0.54 -2.67 0.72", "O 2.55 -0.03 1.23 → 2.55 -0.03 1.23", "O -2.52 -0.70 -1.41 → -2.51 -0.71 -1.39", "O 2.56 -0.70 -1.41 → 2.55 -0.70 -1.40", "O 2.00 2.35 0.54 → 2.00 2.38 0.55", "Hf -1.83 -1.71 2.12 → -1.82 -1.70 2.10"]}, "run_times": ["r²SCAN relaxation of the crystal, in the DFT code (12 atoms): 40 s on 16 vCPUs (AMD EPYC).", "r²SCAN relaxation, in the DFT code, 3 runs (2 to 239 atoms): 8 to 55 s each on 16 vCPUs (AMD EPYC).", "r²SCAN single point, in the DFT code, 5 runs (2 to 240 atoms): 11 to 72 s each on 16 vCPUs (AMD EPYC).", "HSE06 single point, in the DFT code, 3 runs (2 to 96 atoms): 15 to 251 s each on 16 vCPUs (AMD EPYC).", "RPA+ single point on r²SCAN's orbitals, in the DFT code, 2 runs (95 to 96 atoms): 2,359 to 2,525 s each on 32 vCPUs (AMD EPYC).", "RPA+ single point, in the DFT code, 2 runs (2 atoms): 34 to 67 s each on 32 vCPUs (Intel Xeon).", "RPA+ single point on HSE06's orbitals, in the DFT code, with no result, 2 runs (95 to 96 atoms): 1,010 to 1,058 s each on 32 vCPUs (AMD EPYC).", "RPA+ single point on HSE06's orbitals, in the DFT code, 2 runs (95 to 96 atoms): 3,494 to 3,644 s each on 60 vCPUs (Intel Xeon).", "CCSD(T) within RPA+ single point on HSE06's orbitals, in the DFT code, with no result, 2 runs (95 to 96 atoms): 1,024 to 1,147 s each on 32 vCPUs (AMD EPYC).", "CCSD(T) within RPA+ single point on HSE06's orbitals, in the DFT code, 2 runs (95 to 96 atoms): 6,575 to 8,197 s each on 60 vCPUs (Intel Xeon).", "CCSD(T) within RPA+ single point, in the DFT code (2 atoms): 201 s on 32 vCPUs (Intel Xeon)."]}